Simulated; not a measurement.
{"formula": "Na3Li3ZnF8", "space_group": "R-3m", "property": "effective masses", "method": {"name": "r²SCAN without spin–orbit coupling or phonons, as the bare bands' conductivity masses, averaged over each edge's carriers at 300 K", "program": "The DFT code and BoltzTraP2 26.3.1", "known_error": "We have no test on bands as narrow as its holes', whose masses depend strongly on the functional, and whose real carriers often hop as small polarons, while in our tests the electrons' masses of 12 semiconductors were 8% off HSE06's."}, "notes": ["A carrier's mass is the harmonic mean over directions.", "The distance to the next band is the least at one k-point, among the states within 0.1 eV of the edge.", "Coordinates of k are in the reciprocal axes of the conventional cell.", "The remaining notes are on the crystal's structure and ground state.", "The gap of a halide in r²SCAN is typically 25 to 35% too narrow, by our tests."], "structure": {"cell": {"a": 6.014, "c": 15.578}, "sites": [["Na", "9d", 0.5, 0, 0.5], ["Li", "9e", 0.5, 0, 0], ["Zn", "3a", 0, 0, 0], ["F", "6c", 0, 0, 0.2595], ["F", "18h", 0.1618, 0.8382, 0.0711]], "relaxed_in": "r²SCAN", "starting_structure": "a calculated one from the Alexandria database"}, "values": {"electron_mass_mₑ": 0.64, "electron_masses_by_direction_mₑ": {"in the ab plane": 0.65, "along c": 0.63}, "electron_density_of_states_mass_mₑ": 0.64, "effective_density_of_conduction_states_at_300_K_per_cm3": 1.3e+19, "conduction_bottom_at": "Γ", "distance_to_the_next_conduction_band_eV": 3.72, "hole_mass_mₑ": 8.2, "hole_masses_by_direction_mₑ": {"in the ab plane": 6.7, "along c": 14}, "hole_density_of_states_mass_mₑ": 23, "effective_density_of_valence_states_at_300_K_per_cm3": 2.8e+21, "valence_top_at": "zone-boundary point k = (0, 0.5, 1)", "distance_to_the_next_valence_band_eV": 0.0}, "ground_state": {"method": "r²SCAN", "program": "dft", "energy_above_hull_meV_per_atom": 46, "magnetic_order": "none"}, "notes_on_the_results": {"notes": ["The valence band comes within 0.02 eV of its top at Γ too."]}, "run_times": {"this_property": ["r²SCAN single point with band energies, 2 runs (15 atoms, 4×4×4 k-mesh): 8 s (bands at 1 k-point) and 13 s (bands at 44 k-points) on 4 vCPUs (Intel Xeon).", "r²SCAN single point with band energies, 4 runs (15 atoms, 4×4×4 k-mesh): from 10 s (bands at 132 k-points) to 17 s (bands at 320 k-points) on 16 vCPUs (Intel Xeon), summing to 54 s.", "BoltzTraP2, band interpolation and Boltzmann transport (15 atoms, 3 bands, 407 irreducible k-points): 3 s on 4 vCPUs (AMD EPYC).", "Together these used 16 vCPU-minutes."]}}